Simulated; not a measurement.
{"series": "on β-Si₃N₄(0001) with 6.0 NH₂ and 6.0 NH per nm²: SiHL₃ binds at N–H and loses L as HL", "what_changes": "the ligand L", "about": "These values are gathered from the members' own records, and the series may have further members that aren't given here. A pair of members is compared in the methods that have both. The methods disagree on it if two put it in opposite orders, each by more than any stated margin, and it's otherwise too close to tell if one is within that margin. Signs are counted likewise. A percentage is null where the mean size is within the margin. Agreement between methods doesn't show that they're right.", "quantities": [{"quantity": "the barrier from the lowest earlier minimum on the surface to the saddle, in eV", "methods_and_checks": ["Plane-wave PAW DFT on slabs in the DFT code, with no zero-point terms. A learned potential proposed the structures, r²SCAN+rVV10 converged them, and any other method is a single point on those. This sort of step missed our check against measurements. Against 4 measured apparent activation energies, of silanes with silica's OH and of water with Al–CH₃, with zero-point terms added, r²SCAN+rVV10 was off by 0.27 eV on average (31% of their mean size), and too low in 2. On the same structures the error was 0.26 eV (30%) in HSE06-D3(BJ), 0.28 eV (33%) in rev-vdW-DF2, 0.48 eV (56%) in RPBE. Of 5 differences over 0.3 eV between those cases, r²SCAN+rVV10 had the right sign in 3, and was off by 0.45 eV (55%) on average. One reference was measured in supercritical CO₂, and one is our slope through two measured rates. No barrier of a metal precursor, or on a nitride, was checked. As a rough test of energies, one molecule's ligand exchanges in r²SCAN+rVV10 released this share of a whole cycle's measured heat, which includes the film's condensation: 72% for Al₂O₃. RPBE has no dispersion term, so can put a state that dispersion binds, as it does a large adsorbed molecule, far too high. The methods' agreement is therefore also counted without it. A value “on a cluster” is a hybrid's on the slab, corrected to the named method on a cluster that is cut from it, and so isn't independent of that hybrid's."], "members": [{"member": "Cl", "note": "Its own record lists a doubt. A deeper minimum, in which a bond had already parted, isn't counted.", "r²SCAN+rVV10": 0.38, "CCSD(T) on a cluster": 0.6, "HSE06-D3(BJ)": 0.32, "rev-vdW-DF2": 0.31, "RPBE": 0.35, "ωB97M-V": 0.6}, {"member": "NMe₂", "r²SCAN+rVV10": 1.55, "CCSD(T) on a cluster": 1.66, "HSE06-D3(BJ)": 1.51, "rev-vdW-DF2": 1.49, "RPBE": 2.13, "ωB97M-V": 1.66}], "agreement": {"margin": 0.03, "all methods but CCSD(T) on a cluster and RPBE": {"on_each_member's_sign": {"agree": 2, "disagree": 0}, "on_each_pair's_order": {"agree": 1, "disagree": 0}}, "all methods": {"on_each_member's_sign": {"agree": 2, "disagree": 0}, "on_each_pair's_order": {"agree": 1, "disagree": 0}}, "HSE06-D3(BJ) against r²SCAN+rVV10": {"on_each_member's_sign": {"agree": 2, "disagree": 0}, "on_each_pair's_order": {"agree": 1, "disagree": 0}, "mean_difference": -0.05, "mean_absolute_difference_as_percent_of_the_mean_size": 5.2, "mean_absolute_difference_in_changes_between_members_as_percent_of_their_mean_size": 1.7}, "rev-vdW-DF2 against r²SCAN+rVV10": {"on_each_member's_sign": {"agree": 2, "disagree": 0}, "on_each_pair's_order": {"agree": 1, "disagree": 0}, "mean_difference": -0.065, "mean_absolute_difference_as_percent_of_the_mean_size": 6.7, "mean_absolute_difference_in_changes_between_members_as_percent_of_their_mean_size": 0.9}, "ωB97M-V against r²SCAN+rVV10": {"on_each_member's_sign": {"agree": 2, "disagree": 0}, "on_each_pair's_order": {"agree": 1, "disagree": 0}, "mean_difference": 0.165, "mean_absolute_difference_as_percent_of_the_mean_size": 17.1, "mean_absolute_difference_in_changes_between_members_as_percent_of_their_mean_size": 9.4}, "CCSD(T) on a cluster against r²SCAN+rVV10": {"on_each_member's_sign": {"agree": 2, "disagree": 0}, "on_each_pair's_order": {"agree": 1, "disagree": 0}, "mean_difference": 0.165, "mean_absolute_difference_as_percent_of_the_mean_size": 17.1, "mean_absolute_difference_in_changes_between_members_as_percent_of_their_mean_size": 9.4}, "RPBE against r²SCAN+rVV10": {"on_each_member's_sign": {"agree": 2, "disagree": 0}, "on_each_pair's_order": {"agree": 1, "disagree": 0}, "mean_difference": 0.275, "mean_absolute_difference_as_percent_of_the_mean_size": 31.6, "mean_absolute_difference_in_changes_between_members_as_percent_of_their_mean_size": 52.1}}}, {"quantity": "the largest rise on the whole way from the reactants to the products, any desorption included, in eV", "methods_and_checks": ["Plane-wave PAW DFT on slabs in the DFT code, with no zero-point terms. A learned potential proposed the structures, r²SCAN+rVV10 converged them, and any other method is a single point on those. This sort of step missed our check against measurements. Against 4 measured apparent activation energies, of silanes with silica's OH and of water with Al–CH₃, with zero-point terms added, r²SCAN+rVV10 was off by 0.27 eV on average (31% of their mean size), and too low in 2. On the same structures the error was 0.26 eV (30%) in HSE06-D3(BJ), 0.28 eV (33%) in rev-vdW-DF2, 0.48 eV (56%) in RPBE. Of 5 differences over 0.3 eV between those cases, r²SCAN+rVV10 had the right sign in 3, and was off by 0.45 eV (55%) on average. One reference was measured in supercritical CO₂, and one is our slope through two measured rates. No barrier of a metal precursor, or on a nitride, was checked. As a rough test of energies, one molecule's ligand exchanges in r²SCAN+rVV10 released this share of a whole cycle's measured heat, which includes the film's condensation: 72% for Al₂O₃. RPBE has no dispersion term, so can put a state that dispersion binds, as it does a large adsorbed molecule, far too high. The methods' agreement is therefore also counted without it. A value “on a cluster” is a hybrid's on the slab, corrected to the named method on a cluster that is cut from it, and so isn't independent of that hybrid's."], "members": [{"member": "Cl", "note": "Its own record lists a doubt. A deeper minimum, in which a bond had already parted, isn't counted.", "r²SCAN+rVV10": 0.63, "CCSD(T) on a cluster": 0.6, "HSE06-D3(BJ)": 0.63, "rev-vdW-DF2": 0.51, "RPBE": 0.75, "ωB97M-V": 0.6}, {"member": "NMe₂", "r²SCAN+rVV10": 1.55, "CCSD(T) on a cluster": 1.66, "HSE06-D3(BJ)": 1.51, "rev-vdW-DF2": 1.49, "RPBE": 2.44, "ωB97M-V": 1.66}], "agreement": {"margin": 0.03, "all methods but CCSD(T) on a cluster and RPBE": {"on_each_member's_sign": {"agree": 2, "disagree": 0}, "on_each_pair's_order": {"agree": 1, "disagree": 0}}, "all methods": {"on_each_member's_sign": {"agree": 2, "disagree": 0}, "on_each_pair's_order": {"agree": 1, "disagree": 0}}, "HSE06-D3(BJ) against r²SCAN+rVV10": {"on_each_member's_sign": {"agree": 2, "disagree": 0}, "on_each_pair's_order": {"agree": 1, "disagree": 0}, "mean_difference": -0.02, "mean_absolute_difference_as_percent_of_the_mean_size": 1.8, "mean_absolute_difference_in_changes_between_members_as_percent_of_their_mean_size": 4.3}, "rev-vdW-DF2 against r²SCAN+rVV10": {"on_each_member's_sign": {"agree": 2, "disagree": 0}, "on_each_pair's_order": {"agree": 1, "disagree": 0}, "mean_difference": -0.09, "mean_absolute_difference_as_percent_of_the_mean_size": 8.3, "mean_absolute_difference_in_changes_between_members_as_percent_of_their_mean_size": 6.5}, "ωB97M-V against r²SCAN+rVV10": {"on_each_member's_sign": {"agree": 2, "disagree": 0}, "on_each_pair's_order": {"agree": 1, "disagree": 0}, "mean_difference": 0.04, "mean_absolute_difference_as_percent_of_the_mean_size": 6.4, "mean_absolute_difference_in_changes_between_members_as_percent_of_their_mean_size": 15.2}, "CCSD(T) on a cluster against r²SCAN+rVV10": {"on_each_member's_sign": {"agree": 2, "disagree": 0}, "on_each_pair's_order": {"agree": 1, "disagree": 0}, "mean_difference": 0.04, "mean_absolute_difference_as_percent_of_the_mean_size": 6.4, "mean_absolute_difference_in_changes_between_members_as_percent_of_their_mean_size": 15.2}, "RPBE against r²SCAN+rVV10": {"on_each_member's_sign": {"agree": 2, "disagree": 0}, "on_each_pair's_order": {"agree": 1, "disagree": 0}, "mean_difference": 0.505, "mean_absolute_difference_as_percent_of_the_mean_size": 46.3, "mean_absolute_difference_in_changes_between_members_as_percent_of_their_mean_size": 83.7}}}, {"quantity": "the saddle's energy from the gas, in eV", "methods_and_checks": ["Plane-wave PAW DFT on slabs in the DFT code, with no zero-point terms. A learned potential proposed the structures, r²SCAN+rVV10 converged them, and any other method is a single point on those. This sort of step missed our check against measurements. Against 4 measured apparent activation energies, of silanes with silica's OH and of water with Al–CH₃, with zero-point terms added, r²SCAN+rVV10 was off by 0.27 eV on average (31% of their mean size), and too low in 2. On the same structures the error was 0.26 eV (30%) in HSE06-D3(BJ), 0.28 eV (33%) in rev-vdW-DF2, 0.48 eV (56%) in RPBE. Of 5 differences over 0.3 eV between those cases, r²SCAN+rVV10 had the right sign in 3, and was off by 0.45 eV (55%) on average. One reference was measured in supercritical CO₂, and one is our slope through two measured rates. No barrier of a metal precursor, or on a nitride, was checked. As a rough test of energies, one molecule's ligand exchanges in r²SCAN+rVV10 released this share of a whole cycle's measured heat, which includes the film's condensation: 72% for Al₂O₃. RPBE has no dispersion term, so can put a state that dispersion binds, as it does a large adsorbed molecule, far too high. The methods' agreement is therefore also counted without it. A value “on a cluster” is a hybrid's on the slab, corrected to the named method on a cluster that is cut from it, and so isn't independent of that hybrid's."], "members": [{"member": "Cl", "note": "Its own record lists a doubt. A deeper minimum, in which a bond had already parted, isn't counted.", "r²SCAN+rVV10": -0.25, "CCSD(T) on a cluster": -0.09, "HSE06-D3(BJ)": -0.41, "rev-vdW-DF2": -0.2, "RPBE": 0.75, "ωB97M-V": -0.11}, {"member": "NMe₂", "r²SCAN+rVV10": 0.84, "CCSD(T) on a cluster": 0.9, "HSE06-D3(BJ)": 0.8, "rev-vdW-DF2": 0.91, "RPBE": 2.44, "ωB97M-V": 0.91}], "agreement": {"margin": 0.03, "all methods but CCSD(T) on a cluster and RPBE": {"on_each_member's_sign": {"agree": 2, "disagree": 0}, "on_each_pair's_order": {"agree": 1, "disagree": 0}}, "all methods": {"on_each_member's_sign": {"agree": 1, "disagree": 1}, "on_each_pair's_order": {"agree": 1, "disagree": 0}}, "HSE06-D3(BJ) against r²SCAN+rVV10": {"on_each_member's_sign": {"agree": 2, "disagree": 0}, "on_each_pair's_order": {"agree": 1, "disagree": 0}, "mean_difference": -0.1, "mean_absolute_difference_as_percent_of_the_mean_size": 18.3, "mean_absolute_difference_in_changes_between_members_as_percent_of_their_mean_size": 11.0}, "rev-vdW-DF2 against r²SCAN+rVV10": {"on_each_member's_sign": {"agree": 2, "disagree": 0}, "on_each_pair's_order": {"agree": 1, "disagree": 0}, "mean_difference": 0.06, "mean_absolute_difference_as_percent_of_the_mean_size": 11.0, "mean_absolute_difference_in_changes_between_members_as_percent_of_their_mean_size": 1.8}, "ωB97M-V against r²SCAN+rVV10": {"on_each_member's_sign": {"agree": 2, "disagree": 0}, "on_each_pair's_order": {"agree": 1, "disagree": 0}, "mean_difference": 0.105, "mean_absolute_difference_as_percent_of_the_mean_size": 19.3, "mean_absolute_difference_in_changes_between_members_as_percent_of_their_mean_size": 6.4}, "CCSD(T) on a cluster against r²SCAN+rVV10": {"on_each_member's_sign": {"agree": 2, "disagree": 0}, "on_each_pair's_order": {"agree": 1, "disagree": 0}, "mean_difference": 0.11, "mean_absolute_difference_as_percent_of_the_mean_size": 20.2, "mean_absolute_difference_in_changes_between_members_as_percent_of_their_mean_size": 9.2}, "RPBE against r²SCAN+rVV10": {"on_each_member's_sign": {"agree": 1, "disagree": 1}, "on_each_pair's_order": {"agree": 1, "disagree": 0}, "mean_difference": 1.3, "mean_absolute_difference_as_percent_of_the_mean_size": 238.5, "mean_absolute_difference_in_changes_between_members_as_percent_of_their_mean_size": 55.0}}}, {"quantity": "the adsorption energy, in eV", "methods_and_checks": ["Plane-wave PAW DFT on slabs in the DFT code, with no zero-point terms. A learned potential proposed the structures, r²SCAN+rVV10 converged them, and any other method is a single point on those. This sort of step missed our check against measurements. Against 4 measured apparent activation energies, of silanes with silica's OH and of water with Al–CH₃, with zero-point terms added, r²SCAN+rVV10 was off by 0.27 eV on average (31% of their mean size), and too low in 2. On the same structures the error was 0.26 eV (30%) in HSE06-D3(BJ), 0.28 eV (33%) in rev-vdW-DF2, 0.48 eV (56%) in RPBE. Of 5 differences over 0.3 eV between those cases, r²SCAN+rVV10 had the right sign in 3, and was off by 0.45 eV (55%) on average. One reference was measured in supercritical CO₂, and one is our slope through two measured rates. No barrier of a metal precursor, or on a nitride, was checked. As a rough test of energies, one molecule's ligand exchanges in r²SCAN+rVV10 released this share of a whole cycle's measured heat, which includes the film's condensation: 72% for Al₂O₃. RPBE has no dispersion term, so can put a state that dispersion binds, as it does a large adsorbed molecule, far too high. The methods' agreement is therefore also counted without it. A value “on a cluster” is a hybrid's on the slab, corrected to the named method on a cluster that is cut from it, and so isn't independent of that hybrid's."], "members": [{"member": "Cl", "note": "Its own record lists a doubt. A deeper minimum, in which a bond had already parted, isn't counted.", "r²SCAN+rVV10": -0.63, "CCSD(T) on a cluster": -0.69, "HSE06-D3(BJ)": -0.73, "rev-vdW-DF2": -0.51, "RPBE": 0.4, "ωB97M-V": -0.72}, {"member": "NMe₂", "r²SCAN+rVV10": -0.71, "CCSD(T) on a cluster": -0.76, "HSE06-D3(BJ)": -0.71, "rev-vdW-DF2": -0.58, "RPBE": 0.62, "ωB97M-V": -0.75}], "agreement": {"margin": 0.03, "all methods but CCSD(T) on a cluster and RPBE": {"on_each_member's_sign": {"agree": 2, "disagree": 0}, "on_each_pair's_order": {"agree": 0, "disagree": 0, "too_close_to_tell": 1}}, "all methods": {"on_each_member's_sign": {"agree": 0, "disagree": 2}, "on_each_pair's_order": {"agree": 0, "disagree": 1}}, "HSE06-D3(BJ) against r²SCAN+rVV10": {"on_each_member's_sign": {"agree": 2, "disagree": 0}, "on_each_pair's_order": {"agree": 0, "disagree": 0, "too_close_to_tell": 1}, "mean_difference": -0.05, "mean_absolute_difference_as_percent_of_the_mean_size": 7.5, "mean_absolute_difference_in_changes_between_members_as_percent_of_their_mean_size": 125.0}, "rev-vdW-DF2 against r²SCAN+rVV10": {"on_each_member's_sign": {"agree": 2, "disagree": 0}, "on_each_pair's_order": {"agree": 1, "disagree": 0}, "mean_difference": 0.125, "mean_absolute_difference_as_percent_of_the_mean_size": 18.7, "mean_absolute_difference_in_changes_between_members_as_percent_of_their_mean_size": 12.5}, "ωB97M-V against r²SCAN+rVV10": {"on_each_member's_sign": {"agree": 2, "disagree": 0}, "on_each_pair's_order": {"agree": 0, "disagree": 0, "too_close_to_tell": 1}, "mean_difference": -0.065, "mean_absolute_difference_as_percent_of_the_mean_size": 9.7, "mean_absolute_difference_in_changes_between_members_as_percent_of_their_mean_size": 62.5}, "CCSD(T) on a cluster against r²SCAN+rVV10": {"on_each_member's_sign": {"agree": 2, "disagree": 0}, "on_each_pair's_order": {"agree": 1, "disagree": 0}, "mean_difference": -0.055, "mean_absolute_difference_as_percent_of_the_mean_size": 8.2, "mean_absolute_difference_in_changes_between_members_as_percent_of_their_mean_size": 12.5}, "RPBE against r²SCAN+rVV10": {"on_each_member's_sign": {"agree": 0, "disagree": 2}, "on_each_pair's_order": {"agree": 0, "disagree": 1}, "mean_difference": 1.18, "mean_absolute_difference_as_percent_of_the_mean_size": 176.1, "mean_absolute_difference_in_changes_between_members_as_percent_of_their_mean_size": 375.0}}}, {"quantity": "the reaction energy, in eV", "methods_and_checks": ["Plane-wave PAW DFT on slabs in the DFT code, with no zero-point terms. A learned potential proposed the structures, r²SCAN+rVV10 converged them, and any other method is a single point on those. This sort of step missed our check against measurements. Against 4 measured apparent activation energies, of silanes with silica's OH and of water with Al–CH₃, with zero-point terms added, r²SCAN+rVV10 was off by 0.27 eV on average (31% of their mean size), and too low in 2. On the same structures the error was 0.26 eV (30%) in HSE06-D3(BJ), 0.28 eV (33%) in rev-vdW-DF2, 0.48 eV (56%) in RPBE. Of 5 differences over 0.3 eV between those cases, r²SCAN+rVV10 had the right sign in 3, and was off by 0.45 eV (55%) on average. One reference was measured in supercritical CO₂, and one is our slope through two measured rates. No barrier of a metal precursor, or on a nitride, was checked. As a rough test of energies, one molecule's ligand exchanges in r²SCAN+rVV10 released this share of a whole cycle's measured heat, which includes the film's condensation: 72% for Al₂O₃. RPBE has no dispersion term, so can put a state that dispersion binds, as it does a large adsorbed molecule, far too high. The methods' agreement is therefore also counted without it. A value “on a cluster” is a hybrid's on the slab, corrected to the named method on a cluster that is cut from it, and so isn't independent of that hybrid's."], "members": [{"member": "Cl", "note": "Its own record lists a doubt. A deeper minimum, in which a bond had already parted, isn't counted.", "r²SCAN+rVV10": -0.16, "CCSD(T) on a cluster": -0.27, "HSE06-D3(BJ)": -0.32, "rev-vdW-DF2": -0.15, "RPBE": 0.31, "ωB97M-V": -0.23}, {"member": "NMe₂", "r²SCAN+rVV10": -0.49, "CCSD(T) on a cluster": -0.57, "HSE06-D3(BJ)": -0.61, "rev-vdW-DF2": -0.4, "RPBE": 0.23, "ωB97M-V": -0.55}], "agreement": {"margin": 0.03, "all methods but CCSD(T) on a cluster and RPBE": {"on_each_member's_sign": {"agree": 2, "disagree": 0}, "on_each_pair's_order": {"agree": 1, "disagree": 0}}, "all methods": {"on_each_member's_sign": {"agree": 0, "disagree": 2}, "on_each_pair's_order": {"agree": 1, "disagree": 0}}, "HSE06-D3(BJ) against r²SCAN+rVV10": {"on_each_member's_sign": {"agree": 2, "disagree": 0}, "on_each_pair's_order": {"agree": 1, "disagree": 0}, "mean_difference": -0.14, "mean_absolute_difference_as_percent_of_the_mean_size": 43.1, "mean_absolute_difference_in_changes_between_members_as_percent_of_their_mean_size": 12.1}, "rev-vdW-DF2 against r²SCAN+rVV10": {"on_each_member's_sign": {"agree": 2, "disagree": 0}, "on_each_pair's_order": {"agree": 1, "disagree": 0}, "mean_difference": 0.05, "mean_absolute_difference_as_percent_of_the_mean_size": 15.4, "mean_absolute_difference_in_changes_between_members_as_percent_of_their_mean_size": 24.2}, "ωB97M-V against r²SCAN+rVV10": {"on_each_member's_sign": {"agree": 2, "disagree": 0}, "on_each_pair's_order": {"agree": 1, "disagree": 0}, "mean_difference": -0.065, "mean_absolute_difference_as_percent_of_the_mean_size": 20.0, "mean_absolute_difference_in_changes_between_members_as_percent_of_their_mean_size": 3.0}, "CCSD(T) on a cluster against r²SCAN+rVV10": {"on_each_member's_sign": {"agree": 2, "disagree": 0}, "on_each_pair's_order": {"agree": 1, "disagree": 0}, "mean_difference": -0.095, "mean_absolute_difference_as_percent_of_the_mean_size": 29.2, "mean_absolute_difference_in_changes_between_members_as_percent_of_their_mean_size": 9.1}, "RPBE against r²SCAN+rVV10": {"on_each_member's_sign": {"agree": 0, "disagree": 2}, "on_each_pair's_order": {"agree": 1, "disagree": 0}, "mean_difference": 0.595, "mean_absolute_difference_as_percent_of_the_mean_size": 183.1, "mean_absolute_difference_in_changes_between_members_as_percent_of_their_mean_size": 75.8}}}]}